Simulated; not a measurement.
{"formula": "CsCuS3", "space_group": "C2/c", "property": "effective masses", "method": {"name": "r²SCAN+rVV10 without spin–orbit coupling or phonons, as the bare bands' conductivity masses, averaged over each edge's carriers at 300 K", "program": "The DFT code and BoltzTraP2 26.3.1"}, "notes": ["A carrier's mass is the harmonic mean over directions.", "The distance to the next band is the least at one k-point, among the states within 0.1 eV of the edge.", "Coordinates of k are in the reciprocal axes of the conventional cell.", "The remaining notes are on the crystal's structure and ground state.", "r²SCAN+rVV10 puts Cu's and Ag's filled d levels too high, so such a compound's gap is typically 0.6 to 1.1 eV too narrow, and can close."], "caution": "Some of these results are doubtful; see the notes after them.", "structure": {"cell": {"a": 5.95, "b": 13.435, "c": 7.015, "beta": 118.85}, "sites": [["Cs", "4e", 0, 0.1564, 0.25], ["Cu", "4e", 0, 0.4942, 0.25], ["S", "4e", 0, 0.8254, 0.25], ["S", "8f", 0.1693, 0.4112, 0.0679]], "relaxed_in": "r²SCAN+rVV10", "starting_structure": "a calculated one from the Open Quantum Materials Database"}, "values": {"electron_mass_mₑ": 0.88, "electron_masses_by_direction_mₑ": {"at 18° from [101]": 0.58, "along b": 0.73, "at 7° from [10−1]": 3.2}, "electron_density_of_states_mass_mₑ": 2.3, "effective_density_of_conduction_states_at_300_K_per_cm3": 9e+19, "conduction_bottom_at": "zone-boundary point k = (0.5, 0.5, −0.5)", "distance_to_the_next_conduction_band_eV": 0.16, "hole_mass_mₑ": 1.2, "hole_masses_by_direction_mₑ": {"at 2° from [101]": 0.69, "at 9° from [10−1]": 1.1, "along b": 4.9}, "hole_density_of_states_mass_mₑ": 2.3, "effective_density_of_valence_states_at_300_K_per_cm3": 8.9e+19, "valence_top_at": "near k = (0.2, 0, −0.31)", "distance_to_the_next_valence_band_eV": 0.39}, "ground_state": {"method": "r²SCAN+rVV10", "program": "dft", "energy_above_hull_meV_per_atom": 52, "magnetic_order": "none"}, "notes_on_the_results": {"notes": ["The gap of these bands, 1.10 eV, is well under HSE06's with spin–orbit coupling, 1.89, so their edges may be other states than the real ones, or have other shapes.", "The remaining notes are on the crystal's structure and ground state.", "The crystal's relaxation moved far from the starting structure."], "on_the_method": {"known_error": "These bands' gap is far from HSE06's, which our tests don't cover, and a light band's mass can then be off by a factor of two or more."}}, "run_times": {"this_property": ["r²SCAN+rVV10 single point with band energies, 5 runs (10 atoms, 40 k-points): from 12 s (bands at 77 k-points) to 30 s (bands at 320 k-points) on 16 vCPUs (Intel Xeon), summing to 90 s.", "r²SCAN+rVV10 single point with band energies (10 atoms, 40 k-points, bands at 1 k-point): 15 s on 4 vCPUs (Intel Xeon).", "BoltzTraP2, band interpolation and Boltzmann transport (10 atoms, 5 bands, 581 irreducible k-points): 5 s on 4 vCPUs (AMD EPYC).", "Together these used 25 vCPU-minutes."]}}